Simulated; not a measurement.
{"material": "amorphous SiO₂/largely crystalline HfO₂ with an oxide layer of 50% Sc and 50% V", "family": "dipole layers between amorphous silica and largely crystalline hafnia", "design": {"dopant": "Sc", "codopant": "V", "share": 50}, "added_cations_1e14_per_cm2": {"Sc": 3.63, "V": 3.63}, "method": "Learned potentials made this structure. NEP89 quenched the two films, and PET-MAD relaxed them, and then, with every mass set to 25 u, melted the middle of the stack at 5000 K, held it at 3200 K for 4.5 ps, cooled it to 1400 K in 9 ps and then to 100 K, and relaxed it. r²SCAN at 500 eV (PAW, Γ point, dipole correction) then relaxed it for up to 12 steps, towards 0.12 eV/Å. Atoms tagged 0 stayed where the potentials put them, and those tagged 2 moved as one body. The undoped stacks' and crystalline oxides' values were calculated beforehand in the DFT code, with the same PAW files. A threshold shift is the vacuum step of a blank, which is the same stack with a layer of HfO₂, less this stack's.", "check_against_measurements": "This method missed its check: for six elements, differences between mean shifts were 0.32 V off, where 0.25 was allowed and predicting no change gives 0.44. That supports a large change's direction, and not its size. The other quantities are unchecked. Measured with Sc alone, in other stacks: −0.05 V for a whole film of its oxide, with fixed charge taken out (Adachi et al., ECS Transactions 11(4), 157, 2007). No measured shift was compared for V.", "limits": "There is no silicon channel, gate metal or fixed charge, and the layer was put at the interface by hand. The potentials have no explicit long-range electrostatics. PET-MAD's energies favour large dipoles more than r²SCAN's do, so it probably exaggerates differences between layers. The slab's free faces can set its gap. The melt's height is fixed by an assumed volume for each oxide, which the added thickness mostly repeats.", "note": "This is one small glass. Its step scatters from glass to glass by 0.6 to 1.2 V, depending on the layer, so only the mean of many is a prediction. A state's shares are as the DFT code divides it among the atoms, and another division would give other shares.", "zero_of_the_shifts": "The blank only adds HfO₂ to HfO₂, which should shift nothing, yet its vacuum step lies 0.26 ± 0.05 V from that of the stack with no layer, for an unknown cause. So the zero of these shifts is unsure by about that much, and those from the blank were mostly more negative than the measured ones. This layer's mean shift is negative from the blank and positive from the stack with no layer, so the calculation doesn't show which way it moves a threshold.", "threshold_shift_of_all_cells_V": {"mean": -0.174, "standard_error": 0.071, "cells": 126, "mean_from_the_stack_with_no_layer": 0.092}, "r2SCAN": {"vacuum_step_hafnia_less_silica_eV": -0.971, "slab_gap_eV": 2.158, "highest_filled_state_shares": {"O": 0.95, "Si": 0.0, "Hf": 0.05, "V": 0.0, "Sc": 0.0}, "lowest_empty_state_shares": {"O": 0.27, "Si": 0.01, "Hf": 0.0, "V": 0.7, "Sc": 0.02}, "threshold_shift_V": -0.259, "largest_force_left_eV_per_angstrom": 0.924, "dopants": {"Sc": {"effective_coordination_number": 4.71, "oxygen_bond_angstrom": 2.057, "share_of_its_oxygens_on_Si": 0.3, "share_of_its_oxygens_on_Hf": 0.65}, "V": {"effective_coordination_number": 3.87, "oxygen_bond_angstrom": 1.706, "share_of_its_oxygens_on_Si": 0.2, "share_of_its_oxygens_on_Hf": 0.47}}, "Si_O_Si_bridges": 43, "oxygens_on_one_Si": 10, "O_O_bonds": 0}, "structure_from_the_learned_potentials": {"cell_angstrom": [10.5, 10.5, 29.0], "elements": "O Si O O Si Si O O O O O Si O Si O Si O O Si O O O O Si Si O Si O Si O Si O O O Si Si O O Si O O O Si O Si O Si Si Si O O O Si Si O O O Si O O O O O O O Si O O O O O O O O O Hf Hf O O O O O O O O Hf O O O O O O O Hf O O O O O O Hf Hf O O O O Hf O Hf Hf O O O Hf Hf O O O O Hf O O O Hf O Hf O O O Hf Hf Hf O Hf O Hf O Hf Hf Hf Hf O O Hf O O V O O V O Sc O O O V Sc O O Sc O O O O O Sc O V", "tags": "100000110010011000101101101111001010101110010001001100001110001000001010212211122222122112221212211112211111122111121221112122222222221111221111111111111111111111111111", "positions_angstrom": [[8.339, 9.409, 9.433], [5.124, 1.172, 6.046], [5.323, 3.706, 8.384], [8.865, 1.651, 5.749], [7.66, 2.62, 6.268], [10.136, 1.412, 6.719], [7.944, 1.356, 11.887], [3.653, 0.367, 10.472], [8.237, 4.099, 6.016], [4.528, 6.225, 8.39], [10.021, 9.155, 11.53], [8.641, 9.618, 7.876], [7.549, 8.554, 5.024], [3.673, 1.137, 11.916], [3.07, 2.615, 11.715], [0.167, 6.698, 8.41], [8.772, 8.165, 7.174], [3.753, 8.69, 8.851], [2.881, 9.996, 9.28], [9.89, 0.076, 7.598], [2.026, 5.014, 11.859], [5.298, 1.252, 12.397], [0.75, 8.021, 7.614], [9.697, 7.596, 11.3], [0.432, 10.381, 10.968], [2.434, 0.303, 7.91], [7.267, 8.633, 10.382], [8.07, 7.539, 11.249], [2.344, 3.782, 10.846], [3.362, 4.359, 9.77], [5.025, 7.752, 8.435], [9.002, 6.321, 5.206], [6.161, 1.682, 10.045], [10.246, 2.674, 7.748], [8.457, 2.907, 11.751], [6.013, 2.256, 8.581], [9.04, 3.213, 10.26], [3.163, 4.462, 6.987], [10.272, 2.516, 9.439], [2.887, 7.386, 16.496], [6.514, 9.758, 11.26], [3.552, 1.296, 5.666], [1.809, 5.321, 6.684], [3.262, 0.51, 13.365], [9.44, 5.14, 6.234], [1.423, 5.681, 8.238], [2.34, 0.419, 6.3], [2.821, 6.317, 17.73], [8.935, 7.883, 5.566], [7.305, 10.165, 7.152], [1.532, 9.586, 10.059], [7.275, 3.905, 12.122], [4.047, 4.688, 8.379], [1.264, 8.144, 6.065], [5.156, 1.198, 7.684], [0.493, 4.634, 5.964], [6.185, 7.851, 9.522], [6.517, 0.86, 11.374], [10.264, 0.98, 9.961], [9.471, 5.82, 7.712], [0.996, 1.225, 5.894], [10.416, 8.448, 5.161], [10.243, 4.698, 14.851], [2.024, 6.709, 5.818], [6.22, 2.295, 5.556], [6.49, 9.203, 6.103], [7.465, 2.416, 7.872], [5.609, 8.139, 6.959], [10.325, 7.028, 9.929], [2.268, 9.375, 5.778], [1.096, 3.23, 10.008], [5.518, 10.246, 5.369], [4.448, 5.051, 23.926], [4.363, 1.881, 16.752], [6.932, 10.3, 22.158], [8.407, 3.3, 23.545], [9.744, 5.968, 19.009], [5.626, 7.615, 17.554], [3.444, 7.127, 19.072], [1.682, 3.297, 22.159], [4.45, 8.549, 23.922], [6.929, 3.301, 22.162], [9.654, 3.309, 21.958], [4.45, 1.55, 23.923], [5.097, 3.259, 14.654], [5.817, 5.051, 22.452], [4.407, 10.302, 21.965], [9.74, 7.818, 18.023], [7.915, 9.532, 19.832], [1.682, 6.797, 22.161], [2.008, 1.545, 23.973], [9.702, 1.552, 23.911], [0.459, 1.46, 20.225], [0.569, 5.048, 22.444], [0.913, 0.645, 12.278], [7.262, 8.552, 23.974], [2.007, 5.045, 23.974], [1.806, 9.417, 17.925], [5.485, 8.51, 20.336], [5.916, 1.687, 20.334], [2.61, 8.936, 19.628], [0.572, 8.546, 22.442], [4.404, 6.802, 21.967], [5.711, 4.911, 20.163], [5.299, 7.742, 14.653], [9.21, 10.341, 17.686], [9.727, 10.386, 19.737], [9.563, 1.89, 15.749], [5.047, 3.742, 16.573], [0.572, 1.546, 22.441], [7.263, 1.549, 23.972], [6.115, 5.436, 15.857], [7.774, 3.552, 14.884], [7.915, 8.618, 17.919], [6.924, 3.337, 19.702], [2.008, 8.548, 23.973], [8.512, 1.895, 19.258], [6.931, 6.8, 22.163], [1.685, 10.298, 22.156], [3.105, 0.343, 16.997], [6.658, 3.087, 17.689], [3.738, 5.0, 17.514], [9.7, 5.053, 23.918], [10.059, 3.25, 19.789], [9.702, 8.549, 23.914], [8.408, 6.798, 23.546], [4.402, 3.306, 21.968], [9.655, 6.801, 21.957], [7.26, 5.05, 23.976], [3.153, 3.296, 23.552], [8.408, 10.299, 23.543], [5.819, 1.55, 22.451], [9.658, 10.301, 21.957], [3.154, 10.296, 23.549], [0.68, 8.932, 20.247], [7.909, 1.347, 16.975], [3.894, 10.364, 19.023], [5.632, 6.755, 19.462], [3.154, 6.796, 23.552], [5.82, 8.551, 22.451], [5.897, 10.363, 19.646], [7.607, 6.838, 18.984], [0.475, 5.024, 20.323], [3.266, 8.185, 14.628], [1.219, 6.33, 17.95], [1.484, 9.061, 14.932], [9.339, 3.194, 14.66], [1.789, 1.22, 15.917], [4.084, 9.918, 15.59], [3.209, 6.026, 12.752], [2.855, 6.046, 14.382], [6.349, 4.663, 13.644], [6.855, 0.962, 15.401], [9.939, 4.268, 18.061], [7.959, 6.094, 13.963], [6.171, 7.168, 15.95], [1.38, 0.406, 14.178], [3.218, 7.752, 12.605], [10.021, 7.321, 15.256], [0.79, 8.02, 16.697], [4.774, 5.444, 12.606], [6.598, 10.393, 17.814], [7.642, 7.987, 15.991], [9.616, 2.904, 12.946], [10.227, 6.69, 12.539], [5.064, 1.167, 14.705], [8.425, 4.535, 20.024], [9.602, 6.201, 14.121]]}, "structure_after_r2SCAN": {"cell_angstrom": [10.5, 10.5, 29.0], "elements": "O Si O O Si Si O O O O O Si O Si O Si O O Si O O O O Si Si O Si O Si O Si O O O Si Si O O Si O O O Si O Si O Si Si Si O O O Si Si O O O Si O O O O O O O Si O O O O O O O O O Hf Hf O O O O O O O O Hf O O O O O O O Hf O O O O O O Hf Hf O O O O Hf O Hf Hf O O O Hf Hf O O O O Hf O O O Hf O Hf O O O Hf Hf Hf O Hf O Hf O Hf Hf Hf Hf O O Hf O O V O O V O Sc O O O V Sc O O Sc O O O O O Sc O V", "tags": "100000110010011000101101101111001010101110010001001100001110001000001010212211122222122112221212211112211111122111121221112122222222221111221111111111111111111111111111", "positions_angstrom": [[8.33, 9.419, 9.427], [5.124, 1.172, 6.046], [5.323, 3.706, 8.384], [8.865, 1.651, 5.749], [7.66, 2.62, 6.268], [10.136, 1.412, 6.719], [7.888, 1.518, 11.875], [3.688, 0.409, 10.382], [8.237, 4.099, 6.016], [4.528, 6.225, 8.39], [10.001, 9.305, 11.504], [8.641, 9.618, 7.876], [7.549, 8.554, 5.024], [3.598, 1.065, 11.868], [3.039, 2.584, 11.768], [0.167, 6.698, 8.41], [8.772, 8.165, 7.174], [3.753, 8.69, 8.851], [2.88, 9.999, 9.265], [9.89, 0.076, 7.598], [2.165, 5.076, 11.893], [5.218, 1.239, 12.4], [0.75, 8.021, 7.614], [9.74, 7.739, 11.278], [0.415, 10.512, 10.934], [2.434, 0.303, 7.91], [7.263, 8.666, 10.394], [8.109, 7.636, 11.314], [2.349, 3.797, 10.905], [3.317, 4.28, 9.73], [5.025, 7.752, 8.435], [9.002, 6.321, 5.206], [6.112, 1.739, 10.066], [10.246, 2.674, 7.748], [8.359, 3.062, 11.554], [6.013, 2.256, 8.581], [8.926, 3.28, 10.054], [3.163, 4.462, 6.987], [10.256, 2.58, 9.416], [3.052, 8.023, 16.27], [6.53, 9.824, 11.251], [3.552, 1.296, 5.666], [1.809, 5.321, 6.684], [3.09, 0.177, 13.141], [9.44, 5.14, 6.234], [1.423, 5.681, 8.238], [2.34, 0.419, 6.3], [3.06, 6.944, 17.495], [8.935, 7.883, 5.566], [7.305, 10.165, 7.152], [1.533, 9.671, 10.085], [7.194, 4.071, 11.91], [4.047, 4.688, 8.379], [1.264, 8.144, 6.065], [5.156, 1.198, 7.684], [0.493, 4.634, 5.964], [6.18, 7.861, 9.542], [6.486, 0.919, 11.39], [10.21, 1.039, 9.894], [9.471, 5.82, 7.712], [0.996, 1.225, 5.894], [10.416, 8.448, 5.161], [10.561, 4.851, 14.592], [2.024, 6.709, 5.818], [6.22, 2.295, 5.556], [6.49, 9.203, 6.103], [7.465, 2.416, 7.872], [5.609, 8.139, 6.959], [10.296, 7.102, 9.905], [2.268, 9.375, 5.778], [1.016, 3.299, 10.135], [5.518, 10.246, 5.369], [4.723, 5.106, 23.428], [4.369, 2.423, 16.626], [7.207, 10.355, 21.66], [8.682, 3.356, 23.047], [10.032, 6.175, 18.699], [5.846, 8.096, 17.119], [3.634, 7.751, 18.838], [1.958, 3.352, 21.661], [4.725, 8.604, 23.424], [7.204, 3.356, 21.665], [9.93, 3.364, 21.46], [4.726, 1.605, 23.425], [5.27, 3.615, 14.464], [6.092, 5.106, 21.955], [4.683, 10.357, 21.468], [9.992, 8.229, 17.98], [8.263, 9.761, 19.28], [1.958, 6.852, 21.664], [2.283, 1.6, 23.475], [9.977, 1.608, 23.413], [0.642, 1.507, 19.698], [0.844, 5.103, 21.946], [0.832, 0.907, 12.182], [7.537, 8.607, 23.476], [2.282, 5.1, 23.476], [1.822, 10.046, 17.928], [5.886, 8.635, 19.849], [6.299, 1.811, 19.859], [2.956, 9.49, 19.584], [0.847, 8.601, 21.944], [4.679, 6.858, 21.469], [5.977, 5.084, 19.703], [5.293, 8.346, 14.258], [9.506, 10.476, 17.028], [10.2, 10.244, 19.114], [9.857, 1.919, 15.093], [5.186, 4.202, 16.35], [0.848, 1.602, 21.944], [7.538, 1.604, 23.475], [6.065, 5.941, 15.388], [8.005, 3.807, 14.804], [8.132, 8.798, 17.411], [7.187, 3.536, 19.228], [2.283, 8.604, 23.475], [8.738, 2.253, 18.504], [7.206, 6.855, 21.665], [1.96, 10.353, 21.658], [3.186, 0.82, 16.83], [6.783, 3.521, 17.261], [4.218, 5.764, 17.464], [9.976, 5.108, 23.421], [10.315, 3.386, 19.262], [9.978, 8.604, 23.416], [8.683, 6.854, 23.048], [4.678, 3.361, 21.47], [9.93, 6.856, 21.459], [7.536, 5.105, 23.478], [3.428, 3.351, 23.054], [8.684, 10.354, 23.045], [6.095, 1.605, 21.953], [9.933, 10.356, 21.459], [3.43, 10.352, 23.051], [1.042, 8.884, 19.89], [8.232, 1.524, 16.515], [4.22, 10.687, 18.665], [5.778, 6.89, 18.914], [3.43, 6.851, 23.054], [6.096, 8.606, 21.953], [6.269, 10.504, 19.17], [7.761, 6.969, 18.365], [0.786, 5.085, 19.857], [3.278, 8.829, 14.23], [1.482, 6.71, 17.667], [1.427, 9.449, 14.785], [9.522, 3.455, 14.328], [1.948, 1.651, 15.63], [4.185, 10.41, 15.457], [3.256, 6.334, 12.639], [2.919, 6.533, 14.256], [6.447, 4.982, 13.441], [6.991, 1.288, 15.01], [10.213, 4.568, 17.612], [8.25, 6.22, 13.804], [6.224, 7.679, 15.478], [1.099, 0.796, 14.138], [3.222, 8.019, 12.292], [10.182, 7.458, 15.316], [0.961, 8.49, 16.535], [4.854, 5.818, 12.518], [6.917, 10.621, 17.331], [7.749, 8.395, 15.426], [9.612, 3.246, 12.615], [10.46, 6.948, 12.499], [5.189, 1.552, 14.592], [8.719, 4.705, 19.618], [9.857, 6.405, 14.069]]}, "run_times": ["melt and quench of 2 cells with the learned potential PET-MAD, 64 runs (168 atoms): 1,994 to 5,073 s each on 4 vCPUs (AMD EPYC, Intel Xeon).", "r²SCAN relaxation, 128 runs (168 atoms): 128 to 999 s each on 16 vCPUs (AMD EPYC, Intel Xeon).", "HSE06 single point, 4 runs (168 atoms): 721 to 1,553 s each on 16 vCPUs (AMD EPYC, Intel Xeon)."]}